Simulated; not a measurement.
{"fragment": "CHCHCHCHC", "formula": "C5H4", "face": "θ-CuAl₂(001)", "about": "Part of a network of reactions for the thermal atomic layer deposition of CuAl2 on itself. The slab was cut from the crystal at rev-vdW-DF2's lattice (a = 6.044, c = 4.870 Å), and is 7.1 Å thick, with its lowest 55% of atoms held and Al outermost. In rev-vdW-DF2 it had the lowest surface energy of 29 endings of 9 low-index faces that aren't polar, each in its smallest cell, at chemical potentials midway between those of the film's equilibria with its two neighbouring solids. In rev-vdW-DF2's tests of this slab with Cl, CO and an adatom, a finer k-mesh than the energies' moved an energy of adsorption by up to 0.07 eV (5.8%), a wider cell (where the site was the same) by 0.02 eV (1.8%), and more held layers by 0.10 eV (8.0%), where the percentages are of those energies' mean size. The film is taken to be this form of the crystal, though it may grow in another, or be amorphous.", "method": "Plane-wave PAW DFT. rev-vdW-DF2 made the structures and vibrations, from starts that learned potentials proposed, and r²SCAN+rVV10, optB88-vdW and RPBE are single points on those structures. optB88-vdW is close kin to rev-vdW-DF2, so their agreement shows little, and RPBE has no dispersion, so it binds large fragments too weakly. A star marks what is adsorbed. Each fragment is alone in its cell on a clean face, where a film that grows is crowded and rough. Energies are electronic, with no zero-point energy unless they say so. The slab is Al64Cu24, with its lowest 48 atoms held, in a cell of 1.46 nm² by 25 Å, with a dipole correction. Its k-mesh is 3×3 for structures and 3×3 for energies, which are extrapolated from a Gaussian smearing of 0.2 eV. Each energy had a search for lower electronic states. rev-vdW-DF2's also tested for a magnet, and the other methods have spin only where it found one. Free molecules and solids were relaxed in rev-vdW-DF2 too, in cells and meshes of their own, and each method has one cutoff for them and the slab. Atoms count as bonded within 1.22 times the sum of their covalent radii plus 0.1 Å, and hollows of different stacking aren't told apart. Wavenumbers are with the slab held still, so by the reduced mass the stretch of a bond to one of its atoms is too low, by up to about half where that atom is much the lighter.", "search": "The learned potential PET-MAD relaxed 112 starts, which were made by docking it at random sites. It then tried 96 changes to the lowest. Another learned potential relaxed 144 more starts. DFT relaxed 5 of the proposed structures.", "known_errors": ["Against 9 binding energies of H, O and small molecules on Ru, Rh and Ir, derived from measurements, the mean absolute error was 0.33 eV (29% of the mean size) in rev-vdW-DF2, 0.49 (43%) in r²SCAN+rVV10, 0.33 (29%) in optB88-vdW and 0.29 (25%) in RPBE. In rev-vdW-DF2, all of them were too strong. RPBE's error is mostly that of NH₃ and two alkanes, which it binds too weakly or not at all. In rev-vdW-DF2, 7 differences between them of over 0.2 eV (0.61 on average) were 25% off, and 100% had the right sign. So rev-vdW-DF2 missed our pass mark (0.2 eV and 25%, with differences under 50% off and 85% right in sign). Trends between faces are barely tested. No measured case had a halogen, a precursor or a large ligand, or was on Mo or a compound.", "A random 75 early fragments were searched again, about three times as hard and from another seed. In rev-vdW-DF2 that found a state over 0.1 eV lower (3% of a mean formation energy) in 6 of them, by at most 0.8 eV. The larger ones among them had had about 50 to 65 starts on PET-MAD, where later ones have 112."], "first_starts_that_became_something_else_on_PET-MAD": {"cyclo[CCHCHCHCH]*": 8, "CHCHCHCCH*": 1, "cyclo[CCH(CHCH)CH]*": 1, "cyclo[CH(CHC)CHCH]*": 1}, "formation_energy_eV": {"reaction": "5 CH4(g) → CHCHCHCHC* + 8 H2(g)", "rev-vdW-DF2": 5.71, "r²SCAN+rVV10": 6.42, "optB88-vdW": 5.5, "RPBE": 7.09, "range": "1.59 eV, 26% of their mean size (0.92 eV without RPBE)", "signs": "agree"}, "in_rev-vdW-DF2": {"bonded": "C to 3 Al; C to 1 Al; C to 2 Al", "bonds_to_the_slab_Å": {"C1–Al(s)": [1.99, 2.01, 2.02], "C6–Al(s)": [2.12], "C8–Al(s)": [1.97, 1.99]}, "own_bonds_Å": {"C1–C2": 1.46, "C2–H3": 1.1, "C2–C4": 1.39, "C4–H5": 1.1, "C4–C6": 1.48, "C6–H7": 1.11, "C6–C8": 1.54, "C8–H9": 1.11}, "bader_charge_e": -3.86, "bader_charges_e": {"C1": -1.89, "C2": -0.05, "H3": 0.01, "C4": -0.06, "H5": 0.01, "C6": -0.51, "H7": 0.0, "C8": -1.35, "H9": -0.0}, "work_function_eV": {"clean": 4.06, "with_it": 4.11}, "largest_move_of_a_slab_atom_Å": 0.53, "poses_and_their_eV_above_it_on_the_structures_mesh": [["C to 3 Al; C to 2 Al", -0.01], ["C to 3 Al; C to 1 Al; C to 2 Al", 0.0], ["C to 3 Al; C to 1 Al; C to 2 Al", 0.03], ["C to 3 Al; C to 1 Al (×3); C to 2 Al", 0.12], ["C to 3 Al; C to 1 Al (×2); C to 2 Al", 0.18]], "structure_Å": "C1 0.00 0.00 1.19; C2 -0.35 -0.77 2.39; H3 -1.09 -0.34 3.08; C4 0.08 -2.05 2.70; H5 -0.42 -2.49 3.58; C6 1.10 -2.92 2.08; H7 1.37 -3.72 2.79; C8 2.32 -2.26 1.42; H9 2.92 -1.66 2.15; Al(s) -1.58 -0.33 -0.01; Al(s) 0.49 1.70 0.26; Al(s) 1.41 -1.00 0.17; Al(s) 0.39 -4.05 0.44; Al(s) 3.44 -3.23 0.12"}, "run_times": ["a search for a fragment's poses with the learned potential PET-MAD (97 atoms): 552 s on 16 vCPUs (AMD EPYC).", "relaxations with a learned potential, and not DFT (97 atoms): 15 s on one shared H100.", "rev-vdW-DF2 relaxation of a slab, 6 runs (88 to 97 atoms): 45 to 545 s each on 16 vCPUs (AMD EPYC, Intel Xeon).", "rev-vdW-DF2 single point on a slab, with a search for lower electronic states, 4 runs (88 to 97 atoms): 29 to 274 s each on 16 vCPUs (AMD EPYC).", "r²SCAN+rVV10 single point on a slab, with a search for lower electronic states, 2 runs (88 to 97 atoms): 112 to 140 s each on 16 vCPUs (AMD EPYC).", "optB88-vdW single point on a slab, with a search for lower electronic states, 2 runs (88 to 97 atoms): 32 to 40 s each on 16 vCPUs (AMD EPYC).", "RPBE single point on a slab, with a search for lower electronic states, 2 runs (88 to 97 atoms): 32 to 34 s each on 16 vCPUs (AMD EPYC).", "rev-vdW-DF2 force constants of an adsorbate by finite differences in the DFT code, 2 runs (97 atoms): 609 to 720 s each on 16 vCPUs (AMD EPYC)."]}